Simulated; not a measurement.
{"series": "ZrO2 with n La on cation sites and n Nb on cation sites, in a cell of 32 formula units, stress-free", "what_changes": "the number n", "about": "These values are gathered from the members' own records, and the series may have further members that aren't given here. A pair of members is compared in the methods that have both. The methods disagree on it if two put it in opposite orders, each by more than any stated margin, and it's otherwise too close to tell if one is within that margin. Signs are counted likewise. A percentage is null where the mean size is within the margin. Agreement between methods doesn't show that they're right.", "quantities": [{"quantity": "the monoclinic (P2₁/c) phase's energy over the polar phase's, in meV per formula unit", "methods_and_checks": ["DFT, from structures that the learned potential PET-MAD proposed. Each semilocal functional has its own relaxations, and any other method is a single point on those of r²SCAN+rVV10. The nearest checks against measurements follow, for r²SCAN+rVV10. The tetragonal phase's energy over the monoclinic's at 0 K, against the heats of that change in hot HfO2 and ZrO2: 28% too high on 2 values (mark 30%); the change is 98% off. This missed our marks. Whether the dopants with which one lab found a high remanent polarisation (Y, La, Sr, Ba, Nd, Sm and Er) favour polar over monoclinic HfO2, at 6.25%, more than those with a low one (Al, Ga, In, Mg, Co and Ni): 42 of 42 pairs go the right way. This met our marks. The order within either group wasn't tested. Which way HfO2's phases move with more Y, Sr, Ba, Mg or Ce, against experiment: 5 of 6 go the right way. This met our marks. The wrong one is Mg's."], "members": [{"member": "n = 0 (Zr32O64)", "r²SCAN+rVV10": -34.2, "r²SCAN": -50.4, "PBEsol": -52.7, "LDA": -39.5, "HSE06": -62.7, "RPA@r²SCAN": -39.3}, {"member": "n = 1 (Zr30LaNbO64)", "r²SCAN+rVV10": -25.3, "r²SCAN": -40.2, "PBEsol": -43.4, "LDA": -30.8, "HSE06": -50.6}, {"member": "n = 2 (Zr28La2Nb2O64)", "r²SCAN+rVV10": -14.9, "r²SCAN": -30.4, "PBEsol": -33.2, "LDA": -19.7, "HSE06": -40.3}, {"member": "n = 4 (Zr24La4Nb4O64)", "note": "The polar phase isn't kept in r²SCAN. Its own record lists a doubt. The cell that is listed as the polar phase is strongly distorted, and lies 45% of the way to the tetragonal phase.", "PBEsol": -2.1, "LDA": 8.7, "HSE06": 9.9}]}, {"quantity": "the tetragonal (P4₂/nmc) phase's energy over the polar phase's, in meV per formula unit", "methods_and_checks": ["DFT, from structures that the learned potential PET-MAD proposed. Each semilocal functional has its own relaxations, and any other method is a single point on those of r²SCAN+rVV10. The nearest checks against measurements follow, for r²SCAN+rVV10. The tetragonal phase's energy over the monoclinic's at 0 K, against the heats of that change in hot HfO2 and ZrO2: 28% too high on 2 values (mark 30%); the change is 98% off. This missed our marks. Whether the dopants with which one lab found a high remanent polarisation (Y, La, Sr, Ba, Nd, Sm and Er) favour polar over monoclinic HfO2, at 6.25%, more than those with a low one (Al, Ga, In, Mg, Co and Ni): 42 of 42 pairs go the right way. This met our marks. The order within either group wasn't tested. Which way HfO2's phases move with more Y, Sr, Ba, Mg or Ce, against experiment: 5 of 6 go the right way. This met our marks. The wrong one is Mg's."], "members": [{"member": "n = 0 (Zr32O64)", "r²SCAN+rVV10": 26.8, "r²SCAN": 30.4, "PBEsol": 26.0, "LDA": 10.1, "HSE06": 31.7, "RPA@r²SCAN": 24.3}, {"member": "n = 1 (Zr30LaNbO64)", "r²SCAN+rVV10": 19.0, "r²SCAN": 21.9, "PBEsol": 18.7, "LDA": 4.6, "HSE06": 23.3}, {"member": "n = 2 (Zr28La2Nb2O64)", "r²SCAN+rVV10": 1.3, "r²SCAN": 4.2, "PBEsol": 1.9, "LDA": -11.2, "HSE06": 5.4}, {"member": "n = 4 (Zr24La4Nb4O64)", "note": "The polar phase isn't kept in r²SCAN. Its own record lists a doubt. The cell that is listed as the polar phase is strongly distorted, and lies 45% of the way to the tetragonal phase.", "PBEsol": -41.7, "LDA": -51.1, "HSE06": -33.6}]}, {"quantity": "the polar phase's gap, in eV", "methods_and_checks": ["DFT, from structures that the learned potential PET-MAD proposed. Each semilocal functional has its own relaxations, and any other method is a single point on those of r²SCAN+rVV10. The gap counts a defect's level. The nearest checks against measurements follow. The HSE06 gap, against a film of Hf0.5Zr0.5O2: 6% too high on 1 value (mark 10%). This met our marks."], "members": [{"member": "n = 0 (Zr32O64)", "r²SCAN+rVV10": 4.4, "r²SCAN": 4.4, "PBEsol": 3.87, "LDA": 3.9, "HSE06": 5.52, "G₀W₀@r²SCAN": 5.76}, {"member": "n = 1 (Zr30LaNbO64)", "r²SCAN+rVV10": 3.55, "r²SCAN": 3.57, "PBEsol": 3.13, "LDA": 3.13, "HSE06": 4.64}, {"member": "n = 2 (Zr28La2Nb2O64)", "r²SCAN+rVV10": 3.54, "r²SCAN": 3.56, "PBEsol": 3.12, "LDA": 3.12, "HSE06": 4.63}, {"member": "n = 4 (Zr24La4Nb4O64)", "note": "The polar phase isn't kept in r²SCAN. Its own record lists a doubt. The cell that is listed as the polar phase is strongly distorted, and lies 45% of the way to the tetragonal phase.", "r²SCAN+rVV10": 3.65, "PBEsol": 3.23, "LDA": 2.99, "HSE06": 4.74}], "agreement": {"margin": 0.03, "all methods": {"on_each_member's_sign": {"agree": 4, "disagree": 0}, "on_each_pair's_order": {"agree": 3, "disagree": 2, "too_close_to_tell": 1}}, "PBEsol against r²SCAN+rVV10": {"on_each_member's_sign": {"agree": 4, "disagree": 0}, "on_each_pair's_order": {"agree": 5, "disagree": 0, "too_close_to_tell": 1}, "mean_difference": -0.448, "mean_absolute_difference_as_percent_of_the_mean_size": 11.8, "mean_absolute_difference_in_changes_between_members_as_percent_of_their_mean_size": 12.3}, "LDA against r²SCAN+rVV10": {"on_each_member's_sign": {"agree": 4, "disagree": 0}, "on_each_pair's_order": {"agree": 3, "disagree": 2, "too_close_to_tell": 1}, "mean_difference": -0.5, "mean_absolute_difference_as_percent_of_the_mean_size": 13.2, "mean_absolute_difference_in_changes_between_members_as_percent_of_their_mean_size": 29.9}, "HSE06 against r²SCAN+rVV10": {"on_each_member's_sign": {"agree": 4, "disagree": 0}, "on_each_pair's_order": {"agree": 5, "disagree": 0, "too_close_to_tell": 1}, "mean_difference": 1.1, "mean_absolute_difference_as_percent_of_the_mean_size": 29.0, "mean_absolute_difference_in_changes_between_members_as_percent_of_their_mean_size": 3.4}, "r²SCAN against r²SCAN+rVV10": {"on_each_member's_sign": {"agree": 3, "disagree": 0}, "on_each_pair's_order": {"agree": 2, "disagree": 0, "too_close_to_tell": 1}, "mean_difference": 0.0133, "mean_absolute_difference_as_percent_of_the_mean_size": 0.3, "mean_absolute_difference_in_changes_between_members_as_percent_of_their_mean_size": 2.3}}}, {"quantity": "the barrier to uniform reversal by the tetragonal structure, in meV per formula unit", "methods_and_checks": ["DFT, from structures that the learned potential PET-MAD proposed. Each semilocal functional has its own relaxations, and any other method is a single point on those of r²SCAN+rVV10. A barrier is its top over the starting state, so it leaves out the larger climb from any lower structure on the way. Barriers have no measured values. The nearest checks against measurements follow, for r²SCAN+rVV10. The steepest slope of a uniform reversal's energy against its polarisation, on the route where it's least, against the coercive fields along c of (111) HfO2 films with Ce, Y or Zr: 7.7 times as large on 5 values (mark 50%). This missed our marks. Films switch by nuclei and moving walls."], "members": [{"member": "n = 0 (Zr32O64)", "r²SCAN+rVV10": 42.2, "r²SCAN": 40.8, "PBEsol": 41.5, "LDA": 39.0, "HSE06": 41.1, "RPA@r²SCAN": 45.6}, {"member": "n = 1 (Zr30LaNbO64)", "r²SCAN+rVV10": 35.2, "r²SCAN": 33.5, "PBEsol": 34.8, "LDA": 33.2, "HSE06": 33.7}, {"member": "n = 2 (Zr28La2Nb2O64)", "note": "Its own record lists a doubt. The free path reaches the same state as the route by the tetragonal structure over a lower top whose rows are also in step, so that band's barrier may be only an upper bound. The rest of the free path needn't be uniform, though.", "r²SCAN": 21.7, "PBEsol": 23.2, "LDA": 22.6, "HSE06": 20.6}, {"member": "n = 4 (Zr24La4Nb4O64)", "note": "The polar phase isn't kept in r²SCAN. Its own record lists a doubt. The cell that is listed as the polar phase is strongly distorted, and lies 45% of the way to the tetragonal phase.", "PBEsol": 13.2, "LDA": 8.4, "HSE06": 20.2}]}, {"quantity": "the barrier to uniform reversal across the cation planes, in meV per formula unit", "methods_and_checks": ["DFT, from structures that the learned potential PET-MAD proposed. Each semilocal functional has its own relaxations, and any other method is a single point on those of r²SCAN+rVV10. A barrier is its top over the starting state, so it leaves out the larger climb from any lower structure on the way. Barriers have no measured values. The nearest checks against measurements follow, for r²SCAN+rVV10. The steepest slope of a uniform reversal's energy against its polarisation, on the route where it's least, against the coercive fields along c of (111) HfO2 films with Ce, Y or Zr: 7.7 times as large on 5 values (mark 50%). This missed our marks. Films switch by nuclei and moving walls."], "members": [{"member": "n = 0 (Zr32O64)", "r²SCAN+rVV10": 129.1, "r²SCAN": 142.4, "PBEsol": 134.8, "LDA": 130.7, "HSE06": 163.8, "RPA@r²SCAN": 144.0}, {"member": "n = 1 (Zr30LaNbO64)", "r²SCAN+rVV10": 124.8, "r²SCAN": 137.3, "PBEsol": 128.9, "LDA": 126.1, "HSE06": 157.4}, {"member": "n = 2 (Zr28La2Nb2O64)", "r²SCAN+rVV10": 115.6, "r²SCAN": 127.3, "PBEsol": 119.3, "LDA": 117.5, "HSE06": 146.3}, {"member": "n = 4 (Zr24La4Nb4O64)", "note": "No value, as the reversed state relaxed to a structure nearer to the tetragonal phase."}], "agreement": {"margin": 2.0, "all methods": {"on_each_member's_sign": {"agree": 3, "disagree": 0}, "on_each_pair's_order": {"agree": 3, "disagree": 0}}, "r²SCAN against r²SCAN+rVV10": {"on_each_member's_sign": {"agree": 3, "disagree": 0}, "on_each_pair's_order": {"agree": 3, "disagree": 0}, "mean_difference": 12.5, "mean_absolute_difference_as_percent_of_the_mean_size": 10.1, "mean_absolute_difference_in_changes_between_members_as_percent_of_their_mean_size": 11.9}, "PBEsol against r²SCAN+rVV10": {"on_each_member's_sign": {"agree": 3, "disagree": 0}, "on_each_pair's_order": {"agree": 3, "disagree": 0}, "mean_difference": 4.5, "mean_absolute_difference_as_percent_of_the_mean_size": 3.7, "mean_absolute_difference_in_changes_between_members_as_percent_of_their_mean_size": 14.8}, "LDA against r²SCAN+rVV10": {"on_each_member's_sign": {"agree": 3, "disagree": 0}, "on_each_pair's_order": {"agree": 3, "disagree": 0}, "mean_difference": 1.6, "mean_absolute_difference_as_percent_of_the_mean_size": 1.3, "mean_absolute_difference_in_changes_between_members_as_percent_of_their_mean_size": 4.4}, "HSE06 against r²SCAN+rVV10": {"on_each_member's_sign": {"agree": 3, "disagree": 0}, "on_each_pair's_order": {"agree": 3, "disagree": 0}, "mean_difference": 32.7, "mean_absolute_difference_as_percent_of_the_mean_size": 26.5, "mean_absolute_difference_in_changes_between_members_as_percent_of_their_mean_size": 29.6}}}, {"quantity": "the barrier on the lowest free path found, in meV per formula unit", "methods_and_checks": ["DFT, from structures that the learned potential PET-MAD proposed. Each semilocal functional has its own relaxations, and any other method is a single point on those of r²SCAN+rVV10. A barrier is its top over the starting state, so it leaves out the larger climb from any lower structure on the way. On a free path the rows of atoms needn't reverse in step, so its barrier depends on the cell's size. The main method is r²SCAN+rVV10. The other methods have only the saddle that is highest in the main one. Barriers have no measured values. The nearest checks against measurements follow, for r²SCAN+rVV10. The steepest slope of a uniform reversal's energy against its polarisation, on the route where it's least, against the coercive fields along c of (111) HfO2 films with Ce, Y or Zr: 7.7 times as large on 5 values (mark 50%). This missed our marks. Films switch by nuclei and moving walls."], "members": [{"member": "n = 0 (Zr32O64)", "note": "Its rows are in step at its top.", "r²SCAN+rVV10": 42.2, "r²SCAN": 40.8, "PBEsol": 41.6, "LDA": 38.3, "HSE06": 40.9}, {"member": "n = 1 (Zr30LaNbO64)", "r²SCAN+rVV10": 30.2, "r²SCAN": 29.2, "PBEsol": 29.5, "LDA": 25.4, "HSE06": 29.3}, {"member": "n = 2 (Zr28La2Nb2O64)", "note": "Its rows are in step at its top.", "r²SCAN+rVV10": 19.1, "r²SCAN": 17.2, "PBEsol": 19.3, "LDA": 17.6, "HSE06": 16.8}, {"member": "n = 4 (Zr24La4Nb4O64)", "note": "No value, for a reason that its own record gives."}], "agreement": {"margin": 2.0, "all methods": {"on_each_member's_sign": {"agree": 3, "disagree": 0}, "on_each_pair's_order": {"agree": 3, "disagree": 0}}, "r²SCAN against r²SCAN+rVV10": {"on_each_member's_sign": {"agree": 3, "disagree": 0}, "on_each_pair's_order": {"agree": 3, "disagree": 0}, "mean_difference": -1.43, "mean_absolute_difference_as_percent_of_the_mean_size": 4.7, "mean_absolute_difference_in_changes_between_members_as_percent_of_their_mean_size": 3.9}, "PBEsol against r²SCAN+rVV10": {"on_each_member's_sign": {"agree": 3, "disagree": 0}, "on_each_pair's_order": {"agree": 3, "disagree": 0}, "mean_difference": -0.367, "mean_absolute_difference_as_percent_of_the_mean_size": 1.6, "mean_absolute_difference_in_changes_between_members_as_percent_of_their_mean_size": 3.9}, "LDA against r²SCAN+rVV10": {"on_each_member's_sign": {"agree": 3, "disagree": 0}, "on_each_pair's_order": {"agree": 3, "disagree": 0}, "mean_difference": -3.4, "mean_absolute_difference_as_percent_of_the_mean_size": 11.1, "mean_absolute_difference_in_changes_between_members_as_percent_of_their_mean_size": 14.3}, "HSE06 against r²SCAN+rVV10": {"on_each_member's_sign": {"agree": 3, "disagree": 0}, "on_each_pair's_order": {"agree": 3, "disagree": 0}, "mean_difference": -1.5, "mean_absolute_difference_as_percent_of_the_mean_size": 4.9, "mean_absolute_difference_in_changes_between_members_as_percent_of_their_mean_size": 6.1}}}, {"quantity": "the polarisation that reverses by the tetragonal structure, in μC/cm²", "methods_and_checks": ["DFT, from structures that the learned potential PET-MAD proposed. Each semilocal functional has its own relaxations, and any other method is a single point on those of r²SCAN+rVV10. The nearest checks against measurements follow, for r²SCAN+rVV10. The polarisation by the tetragonal route, against spontaneous ones inferred from Y-doped HfO2 films: 12% off on 3 values (mark 20%). This met our marks. That polarisation, against √3 times the remanent one of (111) HfO2 films with Ce, Y or Zr: 2.1 times as large on 5 values (mark 20%); the changes are 46% off; 2 of 2 go the right way. This missed our marks. A remanent value counts only the part of a film that is polar and switches."], "members": [{"member": "n = 0 (Zr32O64)", "r²SCAN+rVV10": 53.7, "r²SCAN": 51.7, "PBEsol": 54.5, "LDA": 56.4}, {"member": "n = 1 (Zr30LaNbO64)", "r²SCAN+rVV10": 52.6, "r²SCAN": 50.3, "PBEsol": 53.3, "LDA": 55.5}, {"member": "n = 2 (Zr28La2Nb2O64)", "r²SCAN+rVV10": 51.3, "r²SCAN": 48.7, "PBEsol": 51.9, "LDA": 54.0}, {"member": "n = 4 (Zr24La4Nb4O64)", "note": "The polar phase isn't kept in r²SCAN. Its own record lists a doubt. The cell that is listed as the polar phase is strongly distorted, and lies 45% of the way to the tetragonal phase.", "PBEsol": 39.5, "LDA": 45.3}]}, {"quantity": "the polarisation that reverses across the cation planes, in μC/cm²", "methods_and_checks": ["DFT, from structures that the learned potential PET-MAD proposed. Each semilocal functional has its own relaxations, and any other method is a single point on those of r²SCAN+rVV10. The nearest checks against measurements follow, for r²SCAN+rVV10. The polarisation by the tetragonal route, against spontaneous ones inferred from Y-doped HfO2 films: 12% off on 3 values (mark 20%). This met our marks. That polarisation, against √3 times the remanent one of (111) HfO2 films with Ce, Y or Zr: 2.1 times as large on 5 values (mark 20%); the changes are 46% off; 2 of 2 go the right way. This missed our marks. A remanent value counts only the part of a film that is polar and switches."], "members": [{"member": "n = 0 (Zr32O64)", "r²SCAN+rVV10": 66.5, "r²SCAN": 67.8, "PBEsol": 66.2, "LDA": 66.1}, {"member": "n = 1 (Zr30LaNbO64)", "r²SCAN+rVV10": 66.8, "r²SCAN": 68.5, "PBEsol": 66.7, "LDA": 66.4}, {"member": "n = 2 (Zr28La2Nb2O64)", "r²SCAN+rVV10": 67.2, "r²SCAN": 69.2, "PBEsol": 67.3, "LDA": 67.0}, {"member": "n = 4 (Zr24La4Nb4O64)", "note": "No value, as the reversed state relaxed to a structure nearer to the tetragonal phase."}], "agreement": {"margin": 0.3, "all methods": {"on_each_member's_sign": {"agree": 3, "disagree": 0}, "on_each_pair's_order": {"agree": 2, "disagree": 0, "too_close_to_tell": 1}}, "r²SCAN against r²SCAN+rVV10": {"on_each_member's_sign": {"agree": 3, "disagree": 0}, "on_each_pair's_order": {"agree": 2, "disagree": 0, "too_close_to_tell": 1}, "mean_difference": 1.67, "mean_absolute_difference_as_percent_of_the_mean_size": 2.5, "mean_absolute_difference_in_changes_between_members_as_percent_of_their_mean_size": 100.0}, "PBEsol against r²SCAN+rVV10": {"on_each_member's_sign": {"agree": 3, "disagree": 0}, "on_each_pair's_order": {"agree": 2, "disagree": 0, "too_close_to_tell": 1}, "mean_difference": -0.1, "mean_absolute_difference_as_percent_of_the_mean_size": 0.2, "mean_absolute_difference_in_changes_between_members_as_percent_of_their_mean_size": 57.1}, "LDA against r²SCAN+rVV10": {"on_each_member's_sign": {"agree": 3, "disagree": 0}, "on_each_pair's_order": {"agree": 2, "disagree": 0, "too_close_to_tell": 1}, "mean_difference": -0.333, "mean_absolute_difference_as_percent_of_the_mean_size": 0.5, "mean_absolute_difference_in_changes_between_members_as_percent_of_their_mean_size": 28.6}}}]}